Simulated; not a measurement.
{"material": "amorphous Hf₀.₉Y₀.₁O₁.₉₅ on 4H-SiC", "family": "amorphous insulators on GaN and silicon carbide", "design": {"channel": "4H-SiC", "host": "Hf", "guest": "Y", "share": 0.1, "nitrogen": 0}, "what": "one cell of amorphous Hf₀.₉Y₀.₁O₁.₉₅", "formula": "Hf32Y4O70", "method": "Quenched from the melt with the learned potential PET-MAD, which also gave the vibrations, and relaxed with its cell in r²SCAN (our DFT code). The gap with vibrations is from one snapshot, so its difference from the gap at rest is noisy. A gap is at Γ. It passes over one filled level for every 20 anions, and up to as many empty ones that are spread over fewer than ten atoms. The optical permittivity is from r²SCAN in VASP.", "check_against_measurements": {"summary": "Barriers for holes were compared with 18 photoemission values from three groups, mostly of simple oxides on GaN. A change of insulator within one group's values was 0.63 eV off, against 1.03 eV for predicting no change, but among the metal oxides alone it was hardly better than predicting no change. Barriers for electrons failed the same check (1.6 eV off, no better than no change), and oxynitrides, the interface's own dipole and the other properties are unchecked.", "properties": {"barrier for holes": {"bar": "missed, with an error in a change of 0.63 eV, where 0.5 was allowed and predicting no change gives 1.03", "least_change_taken_as_resolved": "0.65 eV"}}, "failed": {"barrier for electrons": "an error in a change of 1.63 eV, against a bar of 0.50 and 1.60 for predicting no change"}}, "known_limit": "Against 12 measured cases on GaN and SiC, ten of this method's conduction edges were within about 0.8 eV, as often high as low. MgO's was about 3 eV too low, and that of an oxide of Al and Ti 1.5 eV too high. So a change in the barrier for electrons between insulators was no better than predicting none.", "caveats": ["By our own rule, a cell is partly crystallised if its cations' strongest Bragg peak is over half a perfect crystal's. Glassy ones have 0.15 to 0.4 of it, and some lie between.", "The hybrid's gaps of these glasses can miss those of real films by about 2 eV either way. Silica's is 9.9 eV against a measured 8.9 (Afanas'ev and Stesmans, 2000), and MgO's barriers on GaN are 2.3 eV for holes and 0.1 for electrons, against a measured 1.2 and 2.8 (Supardan and colleagues, 2019)."], "quench_ps": 13.8, "partly_crystallised": false, "density_g_cm3": 8.15, "optical_permittivity_zz": 3.897, "gap_ev": {"r2scan": 4.569, "hse06": 5.64, "dielectric_dependent_pbe0": 6.456, "dielectric_dependent_pbe0_with_vibrations": 6.243}, "cations": {"Hf": {"anions_around": 6.125, "median_bond_angstrom": 2.1}, "Y": {"anions_around": 6.75, "median_bond_angstrom": 2.328}}, "largest_force_left_ev_angstrom": 0.026, "structure_from_learned_potential": {"lattice_angstrom": [[11.344, 0.0, 0.0], [0.0, 11.344, 0.0], [0.0, 0.0, 11.344]], "sites_fractional": [["O", 0.4186, 0.0846, 0.3186], ["O", 0.1215, 0.0441, 0.6031], ["O", 0.2016, 0.0402, 0.169], ["O", 0.2942, 0.5857, 0.3265], ["O", 0.7452, 0.8596, 0.4843], ["O", 0.6028, 0.4279, 0.0711], ["Hf", 0.6879, 0.2791, 0.0222], ["Hf", 0.0444, 0.6681, 0.6414], ["Hf", 0.6706, 0.5937, 0.0587], ["Hf", 0.5784, 0.0897, 0.2186], ["Hf", 0.1139, 0.5875, 0.9169], ["Hf", 0.0257, 0.7696, 0.1965], ["Hf", 0.8613, 0.5906, 0.342], ["O", 0.7394, 0.2357, 0.4765], ["O", 0.5974, 0.2631, 0.2737], ["O", 0.7644, 0.601, 0.2017], ["Hf", 0.0526, 0.1079, 0.2247], ["O", 0.3419, 0.9157, 0.7155], ["O", 0.512, 0.215, 0.0643], ["Hf", 0.9648, 0.3262, 0.0536], ["O", 0.8202, 0.3573, 0.6754], ["O", 0.5522, 0.3846, 0.5362], ["Y", 0.5, 0.6073, 0.7392], ["Hf", 0.4661, 0.3755, 0.1786], ["O", 0.9065, 0.6407, 0.5298], ["O", 0.8173, 0.768, 0.7315], ["O", 0.1446, 0.1635, 0.3941], ["O", 0.4199, 0.7849, 0.2798], ["O", 0.691, 0.5444, 0.6665], ["Y", 0.1732, 0.4497, 0.2262], ["Y", 0.2549, 0.0985, 0.7226], ["Hf", 0.8651, 0.7348, 0.9028], ["O", 0.8876, 0.7718, 0.3157], ["Hf", 0.4147, 0.093, 0.9615], ["O", 0.728, 0.1246, 0.9246], ["O", 0.4597, 0.001, 0.1179], ["O", 0.9645, 0.1439, 0.0576], ["O", 0.8455, 0.4095, 0.3844], ["Hf", 0.3212, 0.7316, 0.4213], ["O", 0.8735, 0.0279, 0.528], ["O", 0.8205, 0.5638, 0.9578], ["O", 0.0656, 0.288, 0.1998], ["O", 0.9695, 0.6112, 0.801], ["Hf", 0.3473, 0.672, 0.1456], ["O", 0.3585, 0.8389, 0.0546], ["O", 0.0273, 0.5974, 0.2593], ["O", 0.9284, 0.9447, 0.1694], ["Hf", 0.7698, 0.2033, 0.7724], ["O", 0.3384, 0.4894, 0.1201], ["O", 0.6121, 0.5573, 0.8791], ["Hf", 0.7546, 0.4718, 0.8176], ["O", 0.139, 0.2587, 0.6688], ["O", 0.4551, 0.7656, 0.8507], ["Hf", 0.2188, 0.4105, 0.663], ["O", 0.3269, 0.309, 0.2707], ["O", 0.113, 0.5183, 0.5875], ["O", 0.3753, 0.1888, 0.5885], ["O", 0.7047, 0.764, 0.9777], ["O", 0.2826, 0.9148, 0.4141], ["O", 0.0048, 0.8471, 0.6221], ["Hf", 0.3259, 0.9382, 0.2324], ["O", 0.524, 0.9889, 0.5582], ["O", 0.1663, 0.7301, 0.7895], ["O", 0.1867, 0.4666, 0.8237], ["O", 0.5242, 0.9796, 0.8894], ["O", 0.6319, 0.186, 0.6605], ["Hf", 0.7794, 0.2579, 0.3024], ["Hf", 0.6783, 0.0591, 0.5326], ["Hf", 0.5215, 0.9087, 0.7111], ["Hf", 0.8804, 0.9442, 0.7054], ["O", 0.4167, 0.6331, 0.532], ["O", 0.2496, 0.6692, 0.9919], ["Hf", 0.8262, 0.0169, 0.0392], ["Y", 0.0021, 0.1841, 0.5494], ["O", 0.6355, 0.3294, 0.8365], ["Hf", 0.7277, 0.4159, 0.5301], ["O", 0.5187, 0.6828, 0.0912], ["Hf", 0.2894, 0.8249, 0.8774], ["O", 0.9182, 0.1215, 0.7292], ["O", 0.7059, 0.5824, 0.4476], ["O", 0.2, 0.7842, 0.2213], ["Hf", 0.5468, 0.8499, 0.0228], ["O", 0.3993, 0.4387, 0.7029], ["O", 0.1705, 0.7377, 0.5163], ["Hf", 0.7391, 0.7087, 0.5732], ["O", 0.0744, 0.4646, 0.0454], ["O", 0.5138, 0.4879, 0.2985], ["O", 0.3992, 0.2012, 0.8241], ["O", 0.843, 0.3253, 0.9112], ["O", 0.6703, 0.9482, 0.1123], ["O", 0.9056, 0.1361, 0.3288], ["O", 0.2665, 0.0117, 0.9083], ["Hf", 0.4878, 0.2838, 0.6904], ["O", 0.8197, 0.3541, 0.1421], ["O", 0.0383, 0.9433, 0.3533], ["O", 0.7393, 0.1526, 0.1453], ["Hf", 0.8528, 0.9424, 0.3612], ["Hf", 0.3118, 0.2012, 0.4123], ["Hf", 0.1252, 0.9097, 0.4979], ["O", 0.7083, 0.9853, 0.7019], ["O", 0.2927, 0.3753, 0.4839], ["O", 0.5822, 0.7585, 0.6502], ["O", 0.8865, 0.9219, 0.8939], ["O", 0.6905, 0.0374, 0.3479], ["O", 0.001, 0.7286, 0.0249], ["Hf", 0.4281, 0.4808, 0.446]]}, "structure_after_r2scan": {"lattice_angstrom": [[11.24, -0.0, -0.192], [-0.0, 11.719, 0.131], [-0.192, 0.131, 11.121]], "sites_fractional": [["O", 0.423, 0.0809, 0.3158], ["O", 0.1052, 0.0378, 0.6244], ["O", 0.193, 0.0213, 0.176], ["O", 0.3014, 0.5824, 0.3248], ["O", 0.7421, 0.8336, 0.459], ["O", 0.6136, 0.4283, 0.0765], ["Hf", 0.6922, 0.2807, 0.0265], ["Hf", 0.0471, 0.6693, 0.6379], ["Hf", 0.6659, 0.5965, 0.057], ["Hf", 0.5835, 0.0907, 0.2164], ["Hf", 0.1231, 0.5819, 0.9129], ["Hf", 0.038, 0.734, 0.1987], ["Hf", 0.8606, 0.591, 0.3497], ["O", 0.7573, 0.2379, 0.4913], ["O", 0.6017, 0.2583, 0.2789], ["O", 0.772, 0.6078, 0.1979], ["Hf", 0.0533, 0.1032, 0.2307], ["O", 0.331, 0.922, 0.7051], ["O", 0.519, 0.2132, 0.064], ["Hf", 0.9735, 0.3238, 0.0564], ["O", 0.8109, 0.3764, 0.6825], ["O", 0.5531, 0.3722, 0.5339], ["Y", 0.4773, 0.6189, 0.7353], ["Hf", 0.4747, 0.3751, 0.1817], ["O", 0.8986, 0.6423, 0.5342], ["O", 0.8122, 0.7701, 0.7283], ["O", 0.1597, 0.1507, 0.3981], ["O", 0.4252, 0.7843, 0.2849], ["O", 0.6671, 0.548, 0.6626], ["Y", 0.1883, 0.4378, 0.2326], ["Y", 0.2515, 0.1074, 0.7209], ["Hf", 0.863, 0.7348, 0.9017], ["O", 0.9104, 0.7676, 0.3106], ["Hf", 0.4218, 0.0944, 0.958], ["O", 0.7318, 0.1363, 0.9224], ["O", 0.4617, 0.0006, 0.1147], ["O", 0.9686, 0.1479, 0.0522], ["O", 0.8395, 0.4153, 0.3846], ["Hf", 0.314, 0.7302, 0.4154], ["O", 0.8591, 0.0147, 0.5292], ["O", 0.81, 0.5701, 0.9475], ["O", 0.0785, 0.2811, 0.2004], ["O", 0.9784, 0.6225, 0.8031], ["Hf", 0.3541, 0.6696, 0.1496], ["O", 0.3595, 0.8382, 0.0574], ["O", 0.0324, 0.5777, 0.2656], ["O", 0.9187, 0.9713, 0.187], ["Hf", 0.7769, 0.2214, 0.7721], ["O", 0.3493, 0.4918, 0.1218], ["O", 0.5886, 0.5578, 0.8808], ["Hf", 0.7308, 0.4768, 0.8181], ["O", 0.1297, 0.2596, 0.6583], ["O", 0.4529, 0.7753, 0.8524], ["Hf", 0.209, 0.4079, 0.6505], ["O", 0.3326, 0.2961, 0.2525], ["O", 0.1074, 0.521, 0.5774], ["O", 0.3736, 0.1966, 0.5869], ["O", 0.7009, 0.7634, 0.9761], ["O", 0.2868, 0.9087, 0.417], ["O", 0.0059, 0.843, 0.6302], ["Hf", 0.333, 0.9361, 0.2353], ["O", 0.52, 0.0005, 0.5506], ["O", 0.1862, 0.7205, 0.7803], ["O", 0.1956, 0.4685, 0.8144], ["O", 0.5243, 0.9824, 0.8824], ["O", 0.6297, 0.1827, 0.6706], ["Hf", 0.7855, 0.2606, 0.3087], ["Hf", 0.6781, 0.0696, 0.5367], ["Hf", 0.5179, 0.9128, 0.7016], ["Hf", 0.8789, 0.9419, 0.706], ["O", 0.4103, 0.6338, 0.5338], ["O", 0.2468, 0.6727, 0.9989], ["Hf", 0.8288, 0.0248, 0.0364], ["Y", 0.9943, 0.1682, 0.5373], ["O", 0.6228, 0.3336, 0.8358], ["Hf", 0.7222, 0.421, 0.5273], ["O", 0.5234, 0.6884, 0.098], ["Hf", 0.2881, 0.8304, 0.8757], ["O", 0.9029, 0.121, 0.7231], ["O", 0.7026, 0.5819, 0.4435], ["O", 0.2065, 0.7721, 0.2346], ["Hf", 0.5483, 0.8519, 0.0213], ["O", 0.3942, 0.4408, 0.672], ["O", 0.1647, 0.7387, 0.512], ["Hf", 0.7265, 0.7073, 0.5724], ["O", 0.0818, 0.4606, 0.0418], ["O", 0.5137, 0.4727, 0.3143], ["O", 0.394, 0.2103, 0.8251], ["O", 0.8377, 0.335, 0.9141], ["O", 0.6746, 0.954, 0.1061], ["O", 0.9208, 0.1562, 0.3426], ["O", 0.2718, 0.0153, 0.9056], ["Hf", 0.4898, 0.2886, 0.6943], ["O", 0.8306, 0.3494, 0.1474], ["O", 0.0342, 0.9582, 0.3841], ["O", 0.7451, 0.1551, 0.1497], ["Hf", 0.8534, 0.9306, 0.3619], ["Hf", 0.3224, 0.1992, 0.405], ["Hf", 0.139, 0.911, 0.5174], ["O", 0.7015, 0.9694, 0.6932], ["O", 0.2794, 0.3763, 0.4598], ["O", 0.5699, 0.7631, 0.6463], ["O", 0.8852, 0.9199, 0.8978], ["O", 0.6969, 0.0411, 0.3523], ["O", 0.0029, 0.7218, 0.0238], ["Hf", 0.4201, 0.4808, 0.4584]]}, "run_times": ["r²SCAN and HSE06 on the channel's crystal in our DFT code (8 atoms): 8 s on 16 vCPUs (Intel Xeon).", "melt, quench and vibrations of the glass with PET-MAD, 6 runs (106 atoms): 2,317 to 2,906 s each on 4 vCPUs (AMD EPYC).", "r²SCAN relaxation of the glass in our DFT code, 6 runs (106 atoms): 122 to 735 s each on 16 vCPUs (AMD EPYC, Intel Xeon).", "levels of the glass in our DFT code, once with HSE06 and twice with dielectric-dependent PBE0, 6 runs (106 atoms): 489 to 1,132 s each on 16 vCPUs (AMD EPYC, Intel Xeon).", "melt and quench of the insulator on the channel with PET-MAD, 10 runs (286 atoms): 1,287 to 5,938 s each on 16 vCPUs (AMD EPYC).", "r²SCAN relaxation of the stack in our DFT code, 10 runs (382 atoms): 294 to 981 s each on 16 vCPUs (AMD EPYC, Intel Xeon)."]}